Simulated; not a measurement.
{"what": "Modifying a surface, as before an etch: O replaced by 2 F, on α-quartz SiO₂(0001) with 9.7 F per nm²", "coverage": "4 exchanges in the cell, which is 2.8 per nm², or 4/7 for each (1×1) cell of the unreconstructed face", "series": "The coverage changes, through 1, 2, 3, 4 and 6 in the cell.", "method": "Plane-wave PAW DFT in our DFT code, with a smooth cutoff centred on 570 eV, a Γ-centred 2×2 mesh, a dipole correction, and Gaussian smearing of 0.02 eV, extrapolated to zero. Slabs and gases were relaxed in r²SCAN+rVV10. RPBE, rev-vdW-DF2 and HSE06 are single points on the r²SCAN+rVV10 structures and lattice, and of those only rev-vdW-DF2 has dispersion. The cell keeps the untreated lattice, so a modified layer can be strained. Energies have no zero-point, thermal or spin–orbit terms, and none is a barrier. Each slab's energy had a search for lower electronic states, spin-polarised ones included (a lighter one in HSE06). Each gas is the lowest of a few shapes, in each functional's own lowest spin, which needn't be the measured ground state.", "starting_surface": "F₁₄H₁₄O₇₀Si₃₅, over 143.6 Å². The slab was cut from the bulk crystal, with five planes of Si. Its lowest layers are held at the bulk's places, and their cut bonds are capped with OH. Its top was annealed with the learned potential PET-MAD-S 1.6, and r²SCAN+rVV10 then chose among several forms. Its highest filled level lies at its back.", "search": "Basin hopping with short anneals, on the learned potentials PET-MAD-XS and PET-MAD-S (1.6), which have no spin, tried 6,754 structures, with the added atoms on the surface, in its bonds and beneath it. From the lowest, 200 more were tried on another learned potential. The surface's own atoms could move, but none was added or lost beyond the exchange, which fixes only the net composition. A structure didn't count if a molecule had come off, if two like added atoms had bonded, if one lay among the held atoms, or if it stood over 6 Å above the starting top. DFT calculated 20 of them and relaxed 16, with PET-MAD-S choosing the optimiser's steps. The lowest in this cell needn't be the real surface's form, nor one that it can reach.", "known_errors": "This surface's values haven't been checked against measurements. On elemental metals, r²SCAN+rVV10 overbound 14 measured adatoms by a mean 12% of their bonds (0.41 eV), and RPBE erred by 5%. Against nine measured enthalpies of reactions among main-group gases, the bare electronic energies were off by a mean 2% (0.16 eV) in r²SCAN+rVV10, 8% in RPBE, 5% in rev-vdW-DF2 and 2% in HSE06. Against four of tungsten's fluorides, which also lack spin–orbit coupling, r²SCAN+rVV10 overbound by a mean 7% (0.9 eV). Removal energies haven't been checked against measurements, and aren't etch rates. They can jump by several eV between coverages, with how well the hole heals. Of about 1,600 whose remaining atoms another calculation also reached, a fifth were over 10% lower with the rest in its lowest known form. RPBE's removal energies can be far below the others'. In one test each on Si, TiN and HfO₂, relaxing the slabs in RPBE at its own volume raised them by 1, 5 and 19% (up to 0.65 eV), which closed under a fifth of that difference. A second search, twice as hard and from another seed, ended over 0.05 eV a cell above or below the first in 3 of 78 plain overlayers, and in 33 of 76 rebuilt layers. Those 33 differed by a median 3% of the mean reaction energy (0.04 eV), and four by over 10%. On the same structures and one k-point, VASP differed from our DFT code by a mean 0.7% in both 173 reaction energies (0.01 eV) and 100 removal energies (0.03 eV). Lower structures can still have been missed. A rebuilt layer's shift of levels depends on the structure that its search ended in, which all the methods share. In 76 such layers a second search moved it by a mean 22% (0.24 eV) in r²SCAN+rVV10, and by up to 2 eV, with a change of sign. It moved 78 plain overlayers' shifts by a mean 4%, and seven of those by 0.05 to 0.5 eV.", "lowest_structure_in_r²SCAN+rVV10": "Back bonds broken in the cell, besides those of the atoms that were exchanged: 0. Added atoms that lie beneath a neighbour: 0. Added atoms that lie within the surface, under atoms that they aren't bonded to: 4. Atoms other than H, N, O, S and halogens that lie over 1.2 Å from the starting places that they best match: 3 Si (up to 1.4 Å).", "reaction_energies_eV (negative is downhill)": [{"reaction": "O(surface) + 2 HF(g) → 2 F(surface) + H₂O(g)", "mean_from_the_starting_surface": {"r²SCAN+rVV10": -0.83, "RPBE": -0.67, "rev-vdW-DF2": -0.71, "HSE06": -0.68}, "methods_on_its_sign": "they agree", "mean_from_3_to_4_in_the_cell": {"r²SCAN+rVV10": -0.87, "RPBE": -0.73, "rev-vdW-DF2": -0.76, "HSE06": -0.73}}, {"reaction": "O(surface) + F₂(g) → 2 F(surface) + 1/2 O₂(g)", "mean_from_the_starting_surface": {"r²SCAN+rVV10": -3.97, "RPBE": -3.7, "rev-vdW-DF2": -3.71, "HSE06": -3.88}, "methods_on_its_sign": "they agree"}], "taking_off_an_atom": {"about": "The energy to take one atom of the surface into the gas, alone or with ligands from within 5 Å. PET-MAD-S ranked up to 12 unlike atoms that have enough within that reach, mostly with only their own and the nearest others, and DFT relaxed what the easiest of those left behind. That had no further search, so each value is an upper bound on its reaction's energy in this cell. A lone atom was taken from a modified site. Bonds and moves are net changes, since a like atom can drop into the hole. Only these products were tried.", "from_this_surface": [{"leaves_as": "SiF₄(g)", "its_unpaired_electrons_in_r²SCAN+rVV10": 0, "energy_eV": {"r²SCAN+rVV10": 1.88, "RPBE": 0.9, "rev-vdW-DF2": 1.6, "HSE06": 1.29}, "methods_on_the_sign": "they agree", "bonds_cut": {"Si–O": 1, "Si–F": 1}, "net_bonds_gained_by_the_rest": {"Si–O": 1}, "its_ligands": "It had 3 of its 4 ligands, and took 1 from other atoms.", "atoms_tried": 7, "largest_move_of_the_rest_Å": 2.6}]}, "the_modified_layer": {"about": "All in r²SCAN+rVV10, as means over each group. For the surface's own atoms, two numbers are the values before and after the modification. Bonds are judged by distance. A back bond joins two of the starting surface's atoms, other than H and terminal groups, and counts as broken once it's 25% longer or another atom has gone into it. ICOHP (more negative for a stronger covalent bond, and not a bond energy) and the bond order ICOBI come from our DFT code's own, still provisional projection, and compare only between bonds of the same elements. Bader's charges are left out where their basins are in doubt. Löwdin's depend on the projection, and show only trends.", "added_atoms": [{"atoms": "8 F, bonded to 1 Si", "height_over_those_Å": 0.8, "Bader_charge_e": -0.86, "Löwdin_charge_e": -0.47, "F–Si": {"length_Å": 1.57, "ICOHP_eV": -9.18, "ICOBI": 0.68}}], "lowest_and_highest_added_atom_over_the_starting_top_Å": [-2.74, 0.81], "mean_distance_to_the_nearest_like_added_atom_Å": {"F": 4.38}, "the_surface's_atoms": [{"atoms": "8 Si, bonded to 1 F of the added atoms", "rise_Å": 0.41, "Bader_charge_e": [3.37, 3.39], "change_of_Löwdin_charge_e": 0.07, "back_bonds_an_atom": {"before": 3.0, "kept": 2.0, "lost_in_the_exchange": 1.0}, "kept_back_bonds": {"to": "O", "length_Å": [1.61, 1.602], "ICOHP_eV": [-9.15, -9.29], "ICOBI": [0.76, 0.771]}}], "broken_back_bonds_in_the_cell": 0}, "levels_eV": {"about": "The edges are the highest filled and lowest empty levels on the mesh, from the vacuum over the top face. The whole slab's are often states of its untreated back, so the upper half's take only levels with a third or more of their weight above about the starting slab's middle, and can jump by 1 eV or more as a level crosses that share. They are a thin slab's, which may be surface states, and aren't the bulk's ionisation energy or electron affinity.", "edges": {"r²SCAN+rVV10": {"before": {"whole_slab": [-9.33, -2.79], "upper_half": [-9.57, -2.05]}, "after": {"whole_slab": [-9.37, -2.82], "upper_half": [-9.64, -2.07]}}, "HSE06": {"before": {"whole_slab": [-10.29, -2.57], "upper_half": [-10.51, -1.88]}, "after": {"whole_slab": [-10.34, -2.61], "upper_half": [-10.58, -1.89]}}}, "rise_of_the_vacuum_level_over_the_held_atoms'_potential": {"r²SCAN+rVV10": 0.04, "RPBE": 0.04, "rev-vdW-DF2": 0.04, "HSE06": 0.04}}, "other_structures": {"others_that_r²SCAN+rVV10_relaxed_to_within_0.01_to_0.2_eV_a_cell": 3, "some_with_other_sites_or_bonds (which needn't be the next lowest)": [{"r²SCAN+rVV10_energy_above_this_one_eV_a_cell": 0.16, "added_atoms": "8 F bonded to 1 Si. Broken bonds of the surface's own: 1. New ones: 1."}]}, "structure": {"about": "Relaxed in r²SCAN+rVV10, in Cartesian Å, and without its 63 deepest atoms.", "cell": [[12.878, 0.0, 0.0], [-6.439, 11.153, 0.0], [0.0, 0.0, 29.0]], "added": ["F 6.96 7.85 12.34", "F 3.30 4.65 12.34", "F -0.23 1.53 12.32", "F -2.25 10.91 12.27", "F 9.68 0.56 8.92", "F 4.18 7.02 8.82", "F -5.06 10.24 8.80", "F 0.50 3.85 8.79"], "others": ["F 0.05 9.29 11.50", "F 10.26 1.38 11.49", "F 9.20 6.14 11.48", "F 5.51 2.98 11.45", "F -4.62 10.94 11.39", "F 0.96 4.54 11.38", "F 4.63 7.88 11.37", "Si 11.75 1.06 11.13", "Si 6.11 7.46 11.10", "Si 2.47 4.22 11.09", "Si -3.15 10.50 11.06", "F 5.44 10.66 10.94", "F 6.15 5.91 10.90", "F -3.12 8.94 10.90", "F 2.60 2.66 10.90", "F 10.48 4.10 10.70", "F 1.36 7.30 10.66", "F 6.73 0.90 10.65", "Si -2.98 5.49 10.24", "Si 0.74 8.68 10.23", "Si 6.20 2.31 10.21", "O 6.71 8.15 9.79", "O 3.02 4.94 9.79", "O -0.66 1.78 9.78", "O 3.84 0.01 9.72", "O -1.77 6.40 9.72", "O 1.92 9.63 9.71", "O 7.43 3.20 9.70", "O -0.36 8.49 9.07", "O 8.82 5.30 9.06", "O 5.12 2.16 9.02", "Si -1.38 7.37 8.49", "Si 4.13 0.99 8.49", "Si 7.81 4.18 8.48", "Si 3.23 5.81 8.46", "Si 6.90 9.01 8.46", "Si -0.45 2.63 8.45", "Si 2.26 10.56 8.45", "O 2.79 1.66 7.90", "O 5.52 9.59 7.89", "O -1.83 3.24 7.89", "O 1.87 6.42 7.88", "O -2.69 8.07 7.87", "O 6.50 4.88 7.87", "O 7.38 0.09 7.86", "O 7.62 8.12 7.32", "O 3.94 4.92 7.32", "O -0.68 6.52 7.31", "O 0.24 1.74 7.30", "O 8.51 3.33 7.29", "O 4.82 0.15 7.29", "O 2.98 9.71 7.28", "Si 1.72 1.48 6.70", "Si -3.79 7.86 6.70", "Si 5.41 4.67 6.70", "Si 0.79 6.25 6.69", "Si 9.98 3.07 6.69", "Si 4.46 9.44 6.69", "Si -0.15 11.04 6.68", "O 9.13 6.36 6.09", "O 5.46 3.17 6.09", "O -0.08 9.54 6.08", "O 10.03 1.58 6.08", "O -4.68 11.14 6.07", "O 0.83 4.77 6.07", "O 4.50 7.95 6.07"]}, "run_times": ["r²SCAN+rVV10 relaxation of the starting surface in our DFT code, with other functionals' single points (133 atoms): 378 s on 16 vCPUs (AMD EPYC).", "r²SCAN+rVV10 relaxations of a gas in our DFT code, with other functionals' single points, 5 runs (2 to 5 atoms): 69 to 1,851 s each on 8 vCPUs (AMD EPYC).", "relaxations with the treatment undone, on the learned potential PET-MAD-S (1.6): 195 s on 16 vCPUs (Intel Xeon).", "HSE06 single points in our DFT code, from r²SCAN+rVV10's states (133 atoms): 1,009 s on 32 vCPUs (AMD EPYC 9755).", "basin hopping on the learned potentials PET-MAD-XS and PET-MAD-S (1.6), 2 runs (137 atoms): 2,421 to 2,965 s each on 16 vCPUs (AMD EPYC, Intel Xeon).", "random changes to structures, with no calculation: 11 s on 4 vCPUs (AMD EPYC).", "relaxations with a learned potential, and not DFT (137 atoms): 26 s on one shared H100.", "r²SCAN+rVV10 relaxations of a coverage's candidates in our DFT code, with other functionals' single points (137 atoms): 6,678 s on 16 vCPUs (Intel Xeon).", "r²SCAN+rVV10 relaxations of the surfaces that products leave behind, in our DFT code, with other functionals' single points (132 atoms): 1,436 s on 16 vCPUs (Intel Xeon).", "HSE06 single points in our DFT code, from r²SCAN+rVV10's states (137 atoms): 61 s on one H100."]}